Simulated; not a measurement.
{"formula": "WO(P2O7)", "space_group": "P2_1/c", "property": "relaxed structure and formation energy", "method": {"name": "r²SCAN", "program": "dft", "known_error": "On oxides and halides in our tests, it missed measured formation enthalpies by 0.07 eV per atom and volumes by 1% on average. Its competing phases and elements may have used any of our builds. Put on one zero, their energies agreed within 0.13 meV per atom in nine of ten, but about one magnetic run in fifty ended in another state."}, "notes": ["The values with spin–orbit coupling rest on a further run, with no atom moved. All the others leave it out.", "The hull is built from a list of measured and predicted phases of these elements, in the same method. Most of those were relaxed by a learned potential and then loosely by DFT, which in a few left the potential's cell as it was.", "In our tests the cohesive energies of 22 transition metals missed by 0.4 eV per atom on average, and a compound carries its elements' errors in proportion.", "A label such as P1 counts that element's sites, in the structure's order.", "The formation energy is relative to bcc W, black P (measured enthalpies usually start from red P or else from white P, which lies higher) and O₂ molecules.", "The gap in r²SCAN is typically 20 to 30% too narrow, by our tests."], "caution": "Some of these results are doubtful; see the notes after them.", "values": {"formation_energy_eV_per_atom": -2.24, "energy_above_hull_meV_per_atom": 23, "cohesive_energy_eV_per_atom": 5.65, "band_gap_eV": 2.94, "gap_is_direct": true, "least_direct_gap_eV": 2.94, "density_g_per_cm3": 3.84, "volume_Å3_per_atom": 14.71, "magnetic_order": "none", "formation_energy_with_spin_orbit_eV_per_atom": -2.234, "band_gap_with_spin_orbit_eV": 2.91, "least_direct_gap_with_spin_orbit_eV": 2.91, "dimensions_of_bonding": 3, "is_polar": false, "nearest_neighbours_Å": {"P–O": 1.45, "W–O": 1.67}, "neighbours": {"W": "6 O (1 at 1.67 and 5 at 1.91 to 2.19 Å) [WO₆ octahedron, uneven bonds, angles 80 to 100°]", "P1 and P2": "4 O at 1.45 to 1.62 Å", "O1": "1 W at 1.67 Å", "O2 and O8": "1 P at 1.49 to 1.53 Å and 1 W at 1.97 to 2.19 Å (P–O–W 141 to 147°)", "O3, O5 and O6": "1 P at 1.54 to 1.57 Å and 1 W at 1.91 to 1.96 Å (P–O–W 142 to 147°)", "O4": "1 P at 1.45 Å", "O7": "2 P at 1.58 and 1.62 Å (131° apart)"}, "lowest_mixture_of_other_formulas": [{"formula": "W2O3(PO4)2", "space_group": "Pnma", "share_of_atoms": 0.682, "formation_energy_eV_per_atom": -2.312, "structure_is_from": "the Materials Project"}, {"formula": "P2O5", "space_group": "Pnma", "share_of_atoms": 0.318, "formation_energy_eV_per_atom": -2.118, "structure_is_from": "the Materials Project"}], "energy_above_that_mixture_meV_per_atom": 11}, "structure": {"cell": {"a": 4.862, "b": 12.876, "c": 11.046, "beta": 110.62}, "sites": [["W", "4e", 0.0946, 0.0632, 0.2831], ["P", "4e", 0.3181, 0.0948, 0.6163], ["P", "4e", 0.3919, 0.7394, 0.2068], ["O", "4e", 0.0961, 0.0436, 0.1336], ["O", "4e", 0.1097, 0.0963, 0.4801], ["O", "4e", 0.1921, 0.0415, 0.7107], ["O", "4e", 0.2295, 0.6834, 0.6132], ["O", "4e", 0.2065, 0.6664, 0.2621], ["O", "4e", 0.4052, 0.165, 0.3349], ["O", "4e", 0.3808, 0.2112, 0.6612], ["O", "4e", 0.3878, 0.5436, 0.8697]], "relaxed_in": "r²SCAN", "before_relaxation": {"source": "a calculated one from the Materials Project", "space_group": "P2_1/c", "cell": {"a": 4.991, "b": 12.989, "c": 11.483, "beta": 110.05}, "sites": [["W", "4e", 0.0941, 0.073, 0.2876], ["P", "4e", 0.3074, 0.087, 0.6162], ["P", "4e", 0.4062, 0.7493, 0.2065], ["O", "4e", 0.0753, 0.0542, 0.1371], ["O", "4e", 0.1264, 0.0946, 0.4815], ["O", "4e", 0.1402, 0.0496, 0.7001], ["O", "4e", 0.237, 0.6765, 0.6146], ["O", "4e", 0.2392, 0.6618, 0.2479], ["O", "4e", 0.3507, 0.1918, 0.3252], ["O", "4e", 0.4174, 0.1999, 0.6586], ["O", "4e", 0.4327, 0.5162, 0.8625]]}}, "notes_on_the_results": {"notes": ["DFT reaches this structure both by itself and after a learned potential has taken the relaxation's first steps. No distortion of lower symmetry was looked for, except any that an order of spins or orbitals brings, so the crystal may be unstable against one.", "The crystal's relaxation moved far from the starting structure.", "Through its 6 O, W shares corners with 5 P. Through its 4 O, P1 shares corners with 3 W and 1 P (P–O–P 131°). Through its 4 O, P2 shares corners with 2 W and 1 P (P–O–P 131°).", "The crystal lies 23 meV per atom above another structure of this formula, one from the Materials Project in space group C2/m. That structure has a formation energy of −2.263 eV per atom and 12.9 Å³ per atom, and is listed with 22 atoms in its primitive cell. On its own mesh of k-points, that structure's gap is 2.5 eV in r²SCAN. The Materials Project or the COD lists a sample in that space group.", "No moments survive from a start with parallel spins.", "The band gap is direct, at Γ. The conduction bands are as low at the zone-boundary point k = (0, 0, 0.5), to within 0.01 eV. Here k is in the reciprocal axes of the conventional cell."]}, "run_times": {"relaxation_and_ground_state": ["The learned potential PET-MAD, first guess at the structure, which DFT may not use (44 atoms): 16 s on 4 vCPUs (Intel Xeon).", "r²SCAN single point, 3 runs (44 atoms): from 9 s to 18 s (both of those: 20 k-points, spin-polarised) on 16 vCPUs (AMD EPYC), summing to 44 s.", "r²SCAN single point (44 atoms, 12 k-points): 20 s on 4 vCPUs (Intel Xeon).", "r²SCAN relaxation, 2 runs (44 atoms): 19 s (20 k-points, 10 steps) and 23 s (8 k-points, 11 steps) on 16 vCPUs (AMD EPYC).", "r²SCAN single point with band energies, 2 runs (44 atoms, 20 k-points): 18 s (bands at 57 k-points) and 26 s (bands at 20 k-points) on 16 vCPUs.", "r²SCAN+SOC single point with band energies (44 atoms, 12 k-points, bands at 11 k-points): 26 s on 16 vCPUs (AMD EPYC).", "Together these used 44 vCPU-minutes."]}}